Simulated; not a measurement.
{"material": "Mg₃La on 3C-SiC(110)", "family": "contacts to silicon carbide", "design": {"semiconductor": "3C-SiC", "face": "(110)", "contact": "Mg3La"}, "name": "Mg₃La on 3C-SiC(110)", "semiconductor": "3C-SiC", "semiconductor_face": "(110)", "contact": "Mg3La", "contact_structure": "relaxed from COD 1539226", "contact_space_group": "Fm-3m", "spin": "none, so any magnetic order is left out", "terminating_element": null, "segregated_element": null, "method": "Periodic cells of alternating semiconductor and contact, each with two interfaces and its own orientation of the contact, which takes the strain. The learned potential PET-MAD chose each cell's endings and arrangement. Our DFT code then relaxed all but the semiconductor's middle in r²SCAN (PAW, 480 eV). A barrier joins r²SCAN's Fermi level to the bulk's HSE06 band edges through the electrostatic potential in that middle, with spin–orbit coupling in the valence edge. It and the interface energy are means of the cell's two interfaces. The interface energy is against the bulk semiconductor and the strained contact, whose strain energy is the learned potential's, at the chemical potentials given, which are in the middle of any range that is left free, and against the pure element for any added atoms. That with no reservoir has each cell at the potentials that favour it least, of those that the two crystals allow. A relaxation has settled once its forces are under 0.12 eV/Å and the next step promises under 0.03 eV, or once they are under 0.35 eV/Å and two steps have gained under 0.03 eV.", "check_against_measurements": {"summary": "This method failed its comparison with measurements on such contacts. Against 8 published barriers of cleanly laid or reacted contacts on bare 6H-SiC, it was 0.39 eV off (root mean square), and 0.18 eV too high on average. Seven more, on oxygen-covered 3C-SiC, were 0.71 eV too low. Over all 15, the difference between two contacts was 0.51 eV off, which is worse than the 0.41 eV of predicting none, and had the right sign in only 12 of 23 pairs that differ by 0.2 eV or more. Most compounds, and interface energies, are unchecked. The calculated gaps are 0.11 to 0.14 eV under the measured ones in Hara's thesis (Kyoto University). So these values are this method's, and aren't known to be a real contact's.", "properties": {}}, "notes": ["with one cell, the barrier is that of the arrangement found, and another search could give a different one", "every interface is clean and at 0 K; the search lets the outer 3 to 4 Å of each crystal mix, which for a reactive metal can take up most or all of the contact, as that may be only 11 Å thick", "the search is short and can miss the lowest arrangement, and the barriers have no image lowering or band bending", "the k-mesh is shifted to leave out the zone's centre, so states at a band's very edge aren't sampled; a negative barrier means that the Fermi level lies in the band, and its size is rough", "VASP supplied the band edges' small steps from the k-mesh to the true extrema, and the spin–orbit shift"], "electron_barrier_eV": 0.86, "hole_barrier_eV": 1.36, "hse06_band_gap_eV": 2.22, "interface_energy_J_per_m2": 1.65, "interface_energy_with_no_reservoir_J_per_m2": 1.65, "values_are": "means over the cells", "cells_without_a_result": 0, "barrier_standard_error_eV": 0.27, "barrier_standard_error_is": "from the 0.27 eV by which such a contact's cells usually scatter", "chemical_potentials_against_the_elements_eV": {"Si": -0.36, "C": -0.36, "Mg": -0.1, "La": -0.31}, "cells": [{"contact_face": "(110)", "contact_strains_percent": [0.5, 0.5], "area_angstrom2": 40.2, "formula": "C36La6Mg18Si36", "electron_barrier_eV": 0.86, "hole_barrier_eV": 1.36, "interface_energy_J_per_m2": 1.65, "k_mesh": [6, 4, 1], "largest_force_eV_per_angstrom": 0.117, "relaxation_settled": true, "thickest_mixed_layer_angstrom": 0.0, "contact_atoms": 24, "contact_atoms_over_3.6_angstrom_from_the_semiconductors": 16, "structure_from_the_learned_potential": {"lattice_angstrom": [[3.079, 4.354, 0.0], [-6.157, 4.354, 0.0], [0.002, 2.174, 34.52]], "species": ["La", "Mg", "Mg", "Mg", "Mg", "Mg", "La", "Mg", "C", "C", "Si", "Si", "Si", "C", "Si", "Si", "C", "C", "C", "Si", "Si", "C", "Si", "C", "Si", "C", "Si", "C", "Si", "C", "Si", "C", "Si", "C", "Si", "C", "Si", "C", "Si", "C", "Si", "C", "Si", "C", "Si", "C", "Si", "C", "Si", "C", "Si", "C", "Si", "C", "Si", "C", "Si", "C", "Si", "C", "Si", "C", "Si", "C", "Si", "C", "Si", "C", "Si", "C", "C", "C", "Si", "Si", "C", "Si", "Si", "Si", "C", "C", "Mg", "La", "Mg", "Mg", "Mg", "Mg", "Mg", "La", "Mg", "La", "Mg", "Mg", "Mg", "La", "Mg", "Mg"], "cartesian_positions_angstrom": [[1.405, 4.294, -13.376], [-1.632, 3.205, -13.358], [-4.712, 5.352, -13.295], [-1.66, 6.442, -13.288], [-0.067, 1.994, -10.803], [-3.32, 7.584, -10.637], [-3.163, 4.144, -10.569], [0.184, 4.903, -10.15], [0.002, 3.274, -8.521], [-3.067, 7.609, -8.474], [1.55, 2.217, -8.448], [-1.551, 6.56, -8.433], [-1.543, 2.262, -8.41], [-3.094, 3.248, -8.347], [0.004, -0.007, -6.974], [0.003, 4.345, -6.968], [1.544, 5.427, -6.946], [-4.624, 5.439, -6.93], [-1.54, 5.418, -6.924], [-3.087, 4.358, -6.901], [-1.538, 6.533, -5.388], [-3.079, 3.265, -5.366], [-4.62, 6.537, -5.391], [-3.078, 7.623, -5.398], [-1.539, 2.176, -5.393], [-0.001, 3.268, -5.401], [-3.079, 4.354, -3.848], [-1.539, 5.442, -3.848], [-6.157, 4.354, -3.848], [-4.618, 5.442, -3.848], [0.0, 4.354, -3.848], [-1.539, 1.088, -3.848], [-1.539, 6.531, -2.309], [-3.079, 3.265, -2.309], [-4.618, 6.531, -2.309], [-3.079, 7.619, -2.309], [-1.539, 2.177, -2.309], [0.0, 3.265, -2.309], [-3.079, 4.354, -0.77], [-1.539, 5.442, -0.77], [-6.157, 4.354, -0.77], [-4.618, 5.442, -0.77], [0.0, 4.354, -0.77], [-1.539, 1.088, -0.77], [-1.539, 6.531, 0.77], [-3.079, 3.265, 0.77], [-4.618, 6.531, 0.77], [-3.079, 7.619, 0.77], [-1.539, 2.177, 0.77], [0.0, 3.265, 0.77], [-3.079, 4.354, 2.309], [-1.539, 5.442, 2.309], [-6.157, 4.354, 2.309], [-4.618, 5.442, 2.309], [0.0, 4.354, 2.309], [-1.539, 1.088, 2.309], [-1.539, 6.531, 3.848], [-3.079, 3.265, 3.848], [-4.618, 6.531, 3.848], [-3.079, 7.619, 3.848], [-1.539, 2.177, 3.848], [0.0, 3.265, 3.848], [-3.08, 4.359, 5.391], [-1.539, 5.445, 5.397], [-6.157, 4.352, 5.393], [-4.618, 5.444, 5.401], [0.002, 4.356, 5.388], [-1.54, 1.087, 5.366], [-1.548, 2.18, 6.901], [-0.001, 3.241, 6.924], [-3.084, 3.261, 6.929], [-3.073, 7.603, 6.946], [1.542, 2.168, 6.968], [-1.536, 6.523, 6.973], [1.525, 5.423, 8.346], [-0.003, 0.084, 8.411], [-0.008, 4.379, 8.434], [-3.065, 4.391, 8.447], [-1.526, 5.43, 8.469], [-4.614, 5.448, 8.52], [1.731, 2.728, 10.154], [-1.622, 1.969, 10.568], [-1.777, 5.403, 10.63], [-4.685, 4.169, 10.799], [-0.119, 4.269, 13.288], [-3.166, 3.178, 13.29], [-0.09, 1.031, 13.353], [-3.208, 6.475, 13.369], [-1.636, 5.352, 15.962], [-1.67, 2.109, 15.94], [1.383, 3.211, 15.958], [-4.738, 4.277, 15.945], [-0.096, 0.996, 18.552], [-3.209, 6.461, 18.575], [-3.236, 3.21, 18.557], [-0.121, 4.275, 18.57]]}, "structure_relaxed_in_r2scan": {"lattice_angstrom": [[3.079, 4.354, 0.0], [-6.157, 4.354, 0.0], [-0.016, 2.158, 34.559]], "species": ["La", "Mg", "Mg", "Mg", "Mg", "Mg", "La", "Mg", "C", "C", "Si", "Si", "Si", "C", "Si", "Si", "C", "C", "C", "Si", "Si", "C", "Si", "C", "Si", "C", "Si", "C", "Si", "C", "Si", "C", "Si", "C", "Si", "C", "Si", "C", "Si", "C", "Si", "C", "Si", "C", "Si", "C", "Si", "C", "Si", "C", "Si", "C", "Si", "C", "Si", "C", "Si", "C", "Si", "C", "Si", "C", "Si", "C", "Si", "C", "Si", "C", "Si", "C", "C", "C", "Si", "Si", "C", "Si", "Si", "Si", "C", "C", "Mg", "La", "Mg", "Mg", "Mg", "Mg", "Mg", "La", "Mg", "La", "Mg", "Mg", "Mg", "La", "Mg", "Mg"], "cartesian_positions_angstrom": [[1.426, 4.324, -13.339], [-1.614, 3.255, -13.332], [-4.704, 5.372, -13.3], [-1.637, 6.474, -13.312], [-0.055, 2.011, -10.731], [-3.31, 7.589, -10.597], [-3.192, 4.159, -10.549], [0.124, 4.938, -10.13], [0.002, 3.27, -8.534], [-3.066, 7.612, -8.451], [1.56, 2.208, -8.45], [-1.556, 6.555, -8.431], [-1.549, 2.27, -8.376], [-3.094, 3.249, -8.356], [0.007, -0.007, -6.96], [-0.002, 4.344, -6.962], [1.543, 5.421, -6.938], [-4.625, 5.437, -6.927], [-1.536, 5.415, -6.918], [-3.086, 4.361, -6.901], [-1.538, 6.532, -5.386], [-3.081, 3.265, -5.37], [-4.617, 6.536, -5.39], [-3.078, 7.621, -5.395], [-1.543, 2.179, -5.386], [-0.001, 3.263, -5.404], [-3.079, 4.354, -3.848], [-1.539, 5.442, -3.848], [-6.157, 4.354, -3.848], [-4.618, 5.442, -3.848], [0.0, 4.354, -3.848], [-1.539, 1.088, -3.848], [-1.539, 6.531, -2.309], [-3.079, 3.265, -2.309], [-4.618, 6.531, -2.309], [-3.079, 7.619, -2.309], [-1.539, 2.177, -2.309], [0.0, 3.265, -2.309], [-3.079, 4.354, -0.77], [-1.539, 5.442, -0.77], [-6.157, 4.354, -0.77], [-4.618, 5.442, -0.77], [0.0, 4.354, -0.77], [-1.539, 1.088, -0.77], [-1.539, 6.531, 0.77], [-3.079, 3.265, 0.77], [-4.618, 6.531, 0.77], [-3.079, 7.619, 0.77], [-1.539, 2.177, 0.77], [0.0, 3.265, 0.77], [-3.079, 4.354, 2.309], [-1.539, 5.442, 2.309], [-6.157, 4.354, 2.309], [-4.618, 5.442, 2.309], [0.0, 4.354, 2.309], [-1.539, 1.088, 2.309], [-1.539, 6.531, 3.848], [-3.079, 3.265, 3.848], [-4.618, 6.531, 3.848], [-3.079, 7.619, 3.848], [-1.539, 2.177, 3.848], [0.0, 3.265, 3.848], [-3.078, 4.359, 5.39], [-1.538, 5.445, 5.395], [-6.16, 4.356, 5.386], [-4.618, 5.44, 5.403], [0.001, 4.356, 5.385], [-1.541, 1.088, 5.369], [-1.546, 2.184, 6.899], [0.004, 3.238, 6.916], [-3.085, 3.26, 6.926], [-3.075, 7.597, 6.937], [1.538, 2.166, 6.961], [-1.532, 6.524, 6.96], [1.524, 5.425, 8.354], [-0.009, 0.092, 8.375], [-0.016, 4.377, 8.429], [-3.057, 4.384, 8.449], [-1.526, 5.434, 8.449], [-4.616, 5.446, 8.532], [1.664, 2.759, 10.128], [-1.652, 1.982, 10.546], [-1.769, 5.409, 10.594], [-4.673, 4.186, 10.727], [-0.102, 4.294, 13.306], [-3.168, 3.193, 13.29], [-0.075, 1.074, 13.324], [-3.195, 6.498, 13.331], [-1.649, 5.382, 15.969], [-1.654, 2.118, 15.939], [1.416, 3.199, 15.979], [-4.725, 4.292, 15.954], [-0.113, 1.026, 18.578], [-3.197, 6.468, 18.607], [-3.204, 3.196, 18.566], [-0.11, 4.288, 18.592]]}}], "run_times": ["structure search with the learned potential PET-MAD (96 atoms): 552 s on 16 vCPUs (AMD EPYC).", "r²SCAN relaxation in our DFT code (96 atoms): 82 s on 16 vCPUs (Intel Xeon).", "r²SCAN single point in our DFT code (96 atoms): 199 s on 16 vCPUs (Intel Xeon)."]}